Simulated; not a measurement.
{"formula": "K3Pb2Cl8", "space_group": "P-1", "property": "altermagnetism and spin splitting", "method": {"name": "r²SCAN+rVV10", "program": "dft", "known_error": "Its classing of a given order agreed with a second analysis for all 137 antiferromagnets in our tests, so it is as sure as the calculated order and structure."}, "notes": ["These values belong to the calculated collinear order, which may well not be the real one, and another order would have others.", "The values leave out spin–orbit coupling.", "The remaining notes are on the crystal's structure and ground state.", "r²SCAN+rVV10 can choose the wrong magnetic order, or give one to a crystal that really has none."], "caution": "The crystal's structure or ground state is in some doubt; see the notes after the results.", "values": {"is_altermagnet": false, "largest_spin_moment_within_a_sphere_μB": 0.18}, "structure": {"cell": {"a": 8.508, "b": 8.82, "c": 8.733, "alpha": 60.51, "beta": 60.46, "gamma": 62.06}, "sites": [["K", "1a", 0, 0, 0], ["K", "1d", 0.5, 0, 0], ["K", "1g", 0, 0.5, 0.5], ["Pb", "1c", 0, 0.5, 0], ["Pb", "1e", 0.5, 0.5, 0], ["Cl", "2i", 0.2159, 0.2877, 0.785], ["Cl", "2i", 0.231, 0.2845, 0.2174], ["Cl", "2i", 0.2358, 0.7115, 0.7896], ["Cl", "2i", 0.2689, 0.7325, 0.2156]], "relaxed_in": "r²SCAN+rVV10", "starting_structure": "a calculated one from the Materials Project"}, "ground_state": {"method": "r²SCAN+rVV10", "program": "dft", "energy_above_hull_meV_per_atom": 107, "magnetic_order": "antiferromagnetic", "kind_of_order_is_decided_in_this_method": false}, "notes_on_the_results": {"notes": ["In the calculated order, spins are parallel out to 3.84 Å, and opposed in all of the Cl1–Cl3 pairs at 4.88 Å and in all at 4.99 Å. An element's sites are numbered as they come in the structure. The real crystal's pattern can be another.", "It isn't an altermagnet, since a translation takes one spin's atoms to the other's, which makes the two spins' bands the same at every k-point. None of the orders that were searched is one.", "The remaining notes are on the crystal's structure and ground state.", "The magnetic order is undecided, since the lowest states are too close to rank with confidence. The spins lie 8.5 Å or more apart and hardly couple, so they would be paramagnetic at all but the lowest temperatures.", "The gap depends on the order: in r²SCAN+rVV10 and on the same k-points, another state, with a net moment of 1.0 μB per formula unit, has a gap that is 0.14 eV narrower.", "In r²SCAN+rVV10, a gap as narrow as this crystal's is often half the real one, or less.", "By the formula's charges, its Pb has a partly filled s shell, so in the real crystal those ions may split into two valences, and have no moments. In our tests the lowest forms of BaBiO₃, SrBiO₃ and BiO₂ had two Bi sites and no moments."]}}